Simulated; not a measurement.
{"formula": "Tl4PaSe4", "space_group": "C2/m", "property": "relaxed structure and formation energy", "method": {"name": "r²SCAN+rVV10", "program": "dft", "known_error": "On compounds of Pa to Cm in our tests, with or without rVV10, it missed over 50 measured formation enthalpies by 0.07 to 0.08 eV per atom and 147 volumes by 2.2% on average. Its competing phases and elements may have used any of our builds. Put on one zero, their energies agreed within 0.13 meV per atom in nine of ten, but about one magnetic run in fifty ended in another state."}, "notes": ["A learned potential took the relaxation's first steps, and DFT finished it. No distortion of lower symmetry was looked for, except any that an order of spins or orbitals brings, so the crystal may be unstable against one.", "The values with spin–orbit coupling rest on a further run, with no atom moved and the spins started along c. All the others leave it out. With Pa to Cm we haven't tested the coupling's effect on the formation energy against measurement, and it can differ much between functionals and between programs.", "The hull is built from a list of measured and predicted phases of these elements, in the same method. Most of those were relaxed by a learned potential and then loosely by DFT, which in a few left the potential's cell as it was.", "In our tests the cohesive energies of Th to Cm missed by up to 1 eV per atom.", "Without spin–orbit coupling, which lowers free atoms of Tl, Pb, Bi and Po, the cohesive energy is too high.", "A label such as Tl1 counts that element's sites, in the structure's order.", "Our list of phases has no other structure of this formula, so none was compared.", "Few compounds of Pa have been made, so a missing competing phase is likelier than usual.", "A partly filled 5f shell has several states in r²SCAN, and a calculation can end in one that is up to 0.1 eV per atom above the lowest, with another gap and another ranking of the magnetic orders.", "The moments on protactinium are the spins alone, without the orbital moment, which opposes the spin and is usually as large or larger. The real moments on protactinium, and their order, may be quite different, or they may vanish.", "Protactinium has no stable isotope, so this crystal is radioactive.", "Its gap is called direct or indirect in the zone of the magnetic cell, which is twice as large as the crystal's primitive cell and folds its bands. r²SCAN puts the filled 5f levels of protactinium too high and the empty ones too low, so the real gap may be much wider than r²SCAN's.", "Its two gaps alone don't show whether spin–orbit coupling has inverted the bands.", "With spin–orbit coupling a gap in r²SCAN+rVV10 is usually too narrow, unless the bands are inverted, so it needn't be nearer the real one than the gap without.", "r²SCAN+rVV10 can choose the wrong magnetic order, or give one to a crystal that really has none."], "structure": {"cell": {"a": 14.08, "b": 4.282, "c": 10.658, "beta": 120.97}, "sites": [["Tl", "4i", 0.187, 0, 0.7552], ["Tl", "4i", 0.4208, 0, 0.6], ["Pa", "2a", 0, 0, 0], ["Se", "4i", 0.1733, 0, 0.298], ["Se", "4i", 0.3901, 0, 0.0584]], "relaxed_in": "r²SCAN+rVV10", "before_relaxation": {"source": "a calculated one from the Alexandria database", "space_group": "C2/m", "cell": {"a": 14.84, "b": 4.269, "c": 10.872, "beta": 121.25}, "sites": [["Tl", "4i", 0.1976, 0, 0.7721], ["Tl", "4i", 0.4164, 0, 0.6011], ["Pa", "2a", 0, 0, 0], ["Se", "4i", 0.1708, 0, 0.2885], ["Se", "4i", 0.4014, 0, 0.0664]]}}, "values": {"formation_energy_eV_per_atom": -0.884, "energy_above_hull_meV_per_atom": 0, "cohesive_energy_eV_per_atom": 3.89, "band_gap_eV": 0.5, "gap_is_direct": false, "least_direct_gap_eV": 0.54, "density_g_per_cm3": 8.22, "volume_Å3_per_atom": 30.61, "magnetic_order": "antiferromagnetic", "kind_of_order_is_decided_in_this_method": true, "net_moment_μB_per_formula_unit": 0.0, "formation_energy_with_spin_orbit_eV_per_atom": -0.83, "band_gap_with_spin_orbit_eV": 0.27, "dimensions_of_bonding": 3, "is_polar": false, "nearest_neighbours_Å": {"Pa–Se": 2.84, "Tl–Se": 3.0}, "neighbours": {"Tl1": "5 Se (1 at 3.02, 2 at 3.15 and 2 at 3.45 Å)", "Tl2": "4 Se (2 at 3.00, 1 at 3.22 and 1 at 3.31 Å) and 5 Tl (1 at 3.80, 2 at 3.87 and 2 at 3.91 Å)", "Pa": "6 Se (2 at 2.84 and 4 at 2.89 Å) [PaSe₆ octahedron, angles 84 to 96°]", "Se1": "1 Pa at 2.84 Å and 5 Tl (2 at 3.00, 2 at 3.15 and 1 at 3.31 Å)", "Se2": "2 Pa at 2.89 Å and 4 Tl (1 at 3.02, 1 at 3.22 and 2 at 3.45 Å)"}, "lowest_mixture_of_other_formulas": [{"formula": "Tl2PaSe3", "space_group": "Fddd", "share_of_atoms": 0.667, "formation_energy_eV_per_atom": -1.08, "structure_is_from": "Alexandria"}, {"formula": "Tl2Se", "space_group": "P3", "share_of_atoms": 0.333, "formation_energy_eV_per_atom": -0.424, "structure_is_by_analogy": true}], "energy_above_that_mixture_meV_per_atom": -23}, "notes_on_the_results": {"notes": ["Through its 5 Se, Tl1 shares edges with 5 Tl and 3 Pa, and corners with 7 Tl (Tl–Se–Tl 71 to 171°) and 2 Pa. Through its 4 Se, Tl2 shares edges with 3 Tl and 2 Pa, and corners with 9 Tl (Tl–Se–Tl 71 to 171°) and 1 Pa. Through its 6 Se, Pa shares edges with 10 Tl and 2 Pa, and corners with 6 Tl.", "The strongest bonds, judged by their lengths, form a three-dimensional network, which would be layers without the Tl–Se bonds of 3.45 Å or more.", "The formation energy is relative to hcp Tl, tetragonal Pa and trigonal Se."]}, "run_times": {"relaxation_and_ground_state": ["The learned potential PET-MAD, first guess at the structure, which DFT may not use (9 atoms): 16 s on 4 vCPUs (AMD EPYC).", "r²SCAN+rVV10 single point (9 atoms, 36 k-points, spin-polarised): 21 s on 4 vCPUs (Intel Xeon).", "r²SCAN+rVV10 single point, 7 runs (light settings): from 9 s (9 atoms, 180 k-points) to 56 s (18 atoms, 96 k-points, spin-polarised) on 16 vCPUs, summing to 2.9 min.", "r²SCAN+rVV10 relaxation, 4 runs (spin-polarised): from 46 s (9 atoms, 400 k-points, 2 steps) to 1.8 min (18 atoms, 36 k-points, 8 steps) on 16 vCPUs (Intel Xeon), summing to 4.6 min.", "r²SCAN+rVV10 single point with band energies, 4 runs (18 atoms, spin-polarised): from 43 s (30 k-points, bands at 14 k-points) to 1.7 min (80 k-points, bands at 55 k-points) on 16 vCPUs, summing to 4.6 min.", "r²SCAN+rVV10+SOC single point with band energies, 2 runs (18 atoms, 30 k-points): 98 s (with a search for the band edges over many further k-points) and 2.3 min (bands at 14 k-points) on 16 vCPUs (Intel Xeon).", "Together these used 4.3 vCPU-hours."]}}